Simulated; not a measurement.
{"title": "Selective deposition: Hf(NMe₂)₄ [tetrakis(dimethylamido)hafnium] on a layer of the inhibitor SiMe₂(NMe₂)₂ [bis(dimethylamino)dimethylsilane] on amorphous SiO₂ with 4.1 OH per nm²", "layer": {"each_molecule_binds_by": "SiMe₂(NMe₂)₂ + H* → SiC₄H₁₂N* + C₂H₇N", "molecules_in_the_full_cell": 3, "molecules_per_nm2": 2.1, "note": "The layer is taken as given here, whether or not it would form and last at a process's temperature."}, "notation": "A star marks what is bound to the surface, and an inhibitor's group is written as its formula in square brackets.", "series": [{"series": "Selective deposition: Hf(NMe₂)₄ [tetrakis(dimethylamido)hafnium] on a layer of SiMe₂(NMe₂)₂ [bis(dimethylamino)dimethylsilane] on each surface", "what_changes": "the surface"}, {"series": "Selective deposition: each precursor on a layer of SiMe₂(NMe₂)₂ [bis(dimethylamino)dimethylsilane] on amorphous SiO₂ with 4.1 OH per nm²", "what_changes": "the precursor"}, {"series": "Selective deposition: Hf(NMe₂)₄ [tetrakis(dimethylamido)hafnium] on a layer of each inhibitor on amorphous SiO₂ with 4.1 OH per nm²", "what_changes": "the inhibitor"}], "method": {"slab": "The slab was cut from a glass that the learned potential PET-MAD-S 1.6 quenched from the melt, and that r²SCAN+rVV10 relaxed to zero stress. Its lower part is held, and the cut bonds there are capped with H or OH. That potential chose which silanols to condense, and annealed the top, and r²SCAN+rVV10 then chose among several forms. Learned potentials proposed the layer's packing. For this record DFT relaxed all but the 34 held atoms of the slab's 152 (Si₃₂C₁₂H₄₅N₃O₆₀), in a periodic cell of 12.05 by 12.04 Å at 91° (1.45 nm²) that is 30 Å high. Those atoms and that height are the full layer's.", "dft": "Plane-wave PAW DFT in our DFT code, with a cutoff of 540 eV (around which the plane waves fade out), the Γ point alone, Gaussian smearing of 0.01 eV and a dipole correction. Each gas is one molecule in a box, at the same cutoff. Structures were converged on r²SCAN+rVV10's own forces, to 0.05 eV/Å, or at worst 0.1, unless a doubt says otherwise, by our optimiser, in which a learned potential only chooses the next point. Each energy is then a single point with a search for lower electronic states, magnetic ones included. The values in HSE06-D3(BJ), optB88-vdW, rev-vdW-DF2 and ωB97M-V are such single points on r²SCAN+rVV10's structures, and not those methods' own minima or saddles. VASP 6.6.1 repeated r²SCAN+rVV10's single points, with its own PAW datasets and a cutoff of 600 eV.", "search": "The structures were proposed by the potential PET-MAD (PET-MAD-S 1.6, learned from r²SCAN without spin), with D3(BJ) added. For binding, the whole precursor was dropped on the layer from up to 30 starts, and the lowest were briefly annealed with the layer. A reaction's own start counts as bound too, unless the potential's way in to it has a hump that would hinder it. A lower start behind such a hump is noted, or listed as a reaction if it binds by over 1.8 eV. Each search's energies count from the lowest, in DFT, of a few forms of the layer alone, among them any lower one that it had itself made. These reactions were searched, unless a note says otherwise: up to three sorts with the face itself, at the roomiest places that the layer leaves, and the likeliest of a few sorts of attack on the inhibitor. For each, the precursor was lowered into the layer from up to 30 starts, held with its bonds half made, and annealed. The lowest structures were climbed to saddles, or scanned along those bonds. Where the top was low, the precursor was also drawn back out by stages, to look for a higher point on its way in. DFT then converged the best path's top and its products, but didn't follow the path between them. A saddle has a negative curvature in DFT along the reacting bonds, and may have soft unstable motions besides. Where none was reached, the top is a structure that springs held, without the springs' energy, which can lie above or below the true saddle. Where the way in has a top too, the values are for the one whose free energy at 500 K is estimated to be higher, and each rate takes whichever is higher by its own method and temperature. A second learned potential also annealed some of the best structures, and its structure is used where DFT found that clearly lower. A lower pose or path, or another reaction altogether, may exist.", "warnings": "The optimiser's points go through the program's interface for dynamics, which can warn of a trajectory's energy whenever the search jumps to an unrelated structure. A real change of electronic state at a given structure shows against its single point, and is then listed as a doubt.", "states": "All of these are r²SCAN+rVV10's, unless a key names another method. An atom's number is its place in the cell, and a bonded neighbour is any atom within about 1.3 times the sum of the covalent radii, which at a saddle can be a mere contact. Energies count from the surface before the step, with any arriving gas far away. A slab's gap and edges are those of the whole thin slab at its k-points, surface states and underside included, so they aren't the material's own. The dipole is the whole cell's, and is positive where its positive end is on top. The room above a site is the mean distance to the inhibitors' nearest heavy atom from points 1.5, 3 and 4.5 Å above it, each counted up to 6 Å. Positions are those of the precursor and the atoms that hold it, with the vacuum along +z.", "rates": "Rates are by transition-state theory, from each named method's energies on r²SCAN+rVV10's structures, with a value for each temperature. The spread is the range of the methods' logarithms. rev-vdW-DF2 and optB88-vdW are close kin, so their agreement shows little. Gases are ideal, with their translation, rigid rotation, symmetry number and spin. Calculated vibrations are r²SCAN+rVV10's harmonic ones, of the whole molecule and of the surface's light atoms that it engages. A small imaginary one counts as real, and any under 50 cm⁻¹ is raised to that. Estimated vibrations come from a rule of ours, which turns a gas's rigid motions into soft vibrations and is fitted to calculated ones, so their prefactors are only typical ones. On 919 calculated states, most of them outside that fit, it misses the free energy's thermal part by 12% on average (about 13-fold in a rate at 280 °C), and by far more with bulky ligands, so it's shifted to match a like calculated state where there is one. For a bulky precursor that is bonded or reacting on an insulator's layer, that shift instead comes from fits of ours to how tightly its structure is held, made on about 4,000 calculated states. With each face left out in turn, they miss those states' thermal part by 5% on average (about threefold in a rate at 250 °C). They're less sure in the most crowded states, and at a top that is no saddle. Every site is taken to cover 0.2 nm², to match the calculated one, to ignore its neighbours and to trap each molecule that strikes it while it's empty. Desorption follows from that by detailed balance. “At once” marks a constant over kT/h, about 10¹³ s⁻¹, where this theory fails and no spread is given. A reaction's rate is how fast an unreacted site is converted for good, if that were its only reaction. A product can fall back until its by-product leaves, or until a further step uses it up, which is assumed to take a second. Only the time that a site spends unreacted is counted, so a rate can exceed that step's. The rate includes the wait for a molecule, so it can't exceed the collisions, and methods that all reach that limit may still differ on the barrier. Tunnelling, other conformers and a weakly bound molecule's free gliding are left out, so the spread isn't the whole error. These are single steps on an ideal face, and not rates of growth."}, "known_errors": ["This method's transition states missed our check against measurements: r²SCAN+rVV10 put 18 of 19, mostly of small molecules on silicon and metals, lower against the gas than experiments do, and was off by 0.38 eV on average (76% of their mean size, or 3.7 decades in a rate at 250 °C), and rev-vdW-DF2 by 0.30 eV (59%). A second check judged r²SCAN+rVV10's mean errors by pass marks that we fixed beforehand. Its measurements are mostly of small molecules, and its desorptions mostly of weakly bound ones, near 200 K. The 55 free-energy barriers to desorption from metals were 22% off, mostly too high, which passes, but is no better than guessing one value for all (rev-vdW-DF2 was 30% off, mostly too low, and misses). Without Au and Ag r²SCAN+rVV10's error is 32%, which would miss. The 31 on bare oxides and graphite were 18% off, which passes (rev-vdW-DF2 was 29% off, and misses). The 20 prefactors of desorption were 1.5 decades off, mostly too high, which only just passes, but is no better than guessing one value for all. The 16 free-energy barriers to a first reaction on metals were 26% off, mostly too low, which misses (rev-vdW-DF2 was 26% off, mostly too low, and misses). The 14 free-energy barriers to a layer's decomposition on metals were 51% off, mostly too high, which misses, and is no better than guessing one value for all (rev-vdW-DF2 was 50% off, and misses). The worst was four times too high, in a perfect layer that left its fragments no free site, and 3 more layers gave no value. The 10 chances that a precursor reacts at a collision were 4.2 decades off, too high in 8, which misses, and is no better than guessing one value for all (rev-vdW-DF2 was 4.0 decades off, too high in 8, and misses). About half of those references are our estimates from the dose that saturates a face, whereas the calculation is for its best site. The 12 chances that H₂ or CH₄ reacts at a collision with a metal were 1.6 decades off, too high in 12, which passes (rev-vdW-DF2 was 1.0 decades off, too high in 10, and passes). The 43 full layers' densities were 27% off, which misses. On metals the outcome was right for 42 of 43 molecules that react on heating, and 18 of 27 that leave whole, which misses. Another 5 of its slowest cases hadn't ended. No rate was checked for a precursor of Mo, Ru or Hf, on a native oxide, or for any precursor on a layer.", "The layer is one packing in a small periodic cell, on an ideal slab, and a missing molecule repeats in every cell. A real layer has a range of gaps, and boundaries and dirt, and can spread aside to make room. A co-reactant can also change it, as by hydrolysing a silane's remaining ligands. So these numbers don't say whether a real film grows. No barrier in a layer has been checked against a measurement.", "Forty cases on layers were searched again, from another seed and with twice the effort. In r²SCAN+rVV10, 76 bound states moved by 0.06 eV on average (5% of the binding), and three were lower by 0.2 to 0.9 eV. 126 reactions' tops moved by 0.15 eV (13% of their mean distance from the gas's level): 12 were lower by 0.2 to 1.3 eV, and 14 higher by 0.2 to 1.0. So the fastest rate at 250 °C moved over a hundredfold on 17 of 75 faces. Both searches share their potentials and their rules for sites, and can miss the same path.", "Outside the rates, energies are electronic ones, extrapolated to no smearing, with no zero-point, thermal or entropy terms and no spin–orbit coupling. They hold for this slab and coverage, and the slab's size wasn't varied for this case.", "These are calculated steps on ideal slabs, and no forecast of whether or where a film grows, even where the methods agree. A rule that we built on such steps called 22 of 50 published cases of selective deposition rightly (44%), where always saying “no selectivity” gets 25.", "The SiO₂ slab isn't in its lowest form. The values here count from the slab as it was prepared, unless they say otherwise."], "doubts": ["This is one patch of 1.5 nm² of one glass, whose sites differ from each other and from other patches'. It has strained small rings, and hollows about 5 Å deep."], "on_the_full_layer": {"the_layer_alone": {"room_above_the_roomiest_site_Å": 3.6, "gap_eV": {"r²SCAN+rVV10": 3.87, "HSE06-D3(BJ)": 4.78}, "band_edges_from_the_vacuum_eV": {"r²SCAN+rVV10": {"highest_filled": -5.0, "lowest_empty": -1.13}, "HSE06-D3(BJ)": {"highest_filled": -5.66, "lowest_empty": -0.88}}, "dipole_e_Å": 0.12}, "binding": {"value": {"quantity": "adsorption energy of the whole precursor, which is negative where it binds", "eV": {"r²SCAN+rVV10": -0.72, "HSE06-D3(BJ)": -0.76, "optB88-vdW": -0.99, "rev-vdW-DF2": -0.63, "ωB97M-V": -0.85, "r²SCAN+rVV10 in VASP": -0.73}, "agreement": "The slab's 5 methods with dispersion agree on the sign, and span 0.36 eV, or 50% of r²SCAN+rVV10's value."}, "held_by": "no bond or hydrogen bond, going by distances", "shortest_distances_Å": {"its H to an inhibitor's H": 2.24}, "height_of_its_Hf_above_the_undisturbed_layer's_highest_heavy_atom_Å": 2.2, "bader_charge_of_the_bound_molecule_e": 0.0}, "reactions": [{"sort": "exchange of its NMe₂ with the face's O–H", "equation": "O–H* + Hf(NMe₂)₄ → O–Hf(NMe₂)₃* + HNMe₂", "outcome": "DFT converged a saddle, which in the learned potential leads from the whole precursor to the products. On the way in between the inhibitors, the potential found no hump that lay above both its own top of the reaction and a level 1.1 eV under the gas.", "values": [{"quantity": "energy of the saddle, from the layer and the gas apart", "eV": {"r²SCAN+rVV10": -0.27, "HSE06-D3(BJ)": -0.12, "optB88-vdW": -0.44, "rev-vdW-DF2": -0.01, "ωB97M-V": -0.39, "r²SCAN+rVV10 in VASP": -0.28}, "agreement": "The slab's 5 methods with dispersion agree on the sign, and span 0.43 eV, or 159% of r²SCAN+rVV10's value."}, {"quantity": "barrier, from the bound precursor to the saddle", "eV": {"r²SCAN+rVV10": 0.45, "HSE06-D3(BJ)": 0.64, "optB88-vdW": 0.55, "rev-vdW-DF2": 0.63, "ωB97M-V": 0.45, "r²SCAN+rVV10 in VASP": 0.45}, "agreement": "The slab's 5 methods with dispersion span 0.19 eV, or 42% of r²SCAN+rVV10's value."}, {"quantity": "reaction energy with all the products on the surface, from the layer and the gas apart", "eV": {"r²SCAN+rVV10": -1.28, "HSE06-D3(BJ)": -1.08, "optB88-vdW": -1.39, "rev-vdW-DF2": -0.86, "ωB97M-V": -1.63, "r²SCAN+rVV10 in VASP": -1.31}, "agreement": "The slab's 5 methods with dispersion agree on the sign, and span 0.77 eV, or 60% of r²SCAN+rVV10's value."}, {"quantity": "reaction energy with its last product in the gas, from the layer and the gas apart", "eV": {"r²SCAN+rVV10": -0.76, "HSE06-D3(BJ)": -0.76, "optB88-vdW": -0.91, "rev-vdW-DF2": -0.56, "ωB97M-V": -0.98, "r²SCAN+rVV10 in VASP": -0.77}, "agreement": "The slab's 5 methods with dispersion agree on the sign, and span 0.42 eV, or 55% of r²SCAN+rVV10's value."}], "states": [{"state": "the reaction's top", "energy_eV": -0.27, "lengths_Å": {"H97–N155": 1.27, "Hf153–O96": 3.63, "O96–H97": 1.21, "Hf153–N155": 2.16}, "height_of_its_Hf_above_the_undisturbed_layer's_highest_heavy_atom_Å": 1.1, "bonded_neighbours_Å": {"O96": "H97 1.21, Si74 1.56", "H97": "O96 1.21, N155 1.27", "Hf153": "N182 2.00, N164 2.02, N173 2.02, N155 2.16, C181 2.86", "N155": "H97 1.27, C156 1.47, C154 1.47, Hf153 2.16"}, "bader_charges_e": {"O96": -1.55, "H97": 0.59, "Hf153": 2.4, "N155": -1.27}, "gap_eV": {"r²SCAN+rVV10": 3.78, "HSE06-D3(BJ)": 4.45}, "dipole_e_Å": 0.48}, {"state": "the products on the surface", "energy_eV": -1.28, "lengths_Å": {"H97–N155": 1.02, "Hf153–O96": 2.13, "O96–H97": 2.2, "Hf153–N155": 2.36}, "height_of_its_Hf_above_the_undisturbed_layer's_highest_heavy_atom_Å": -0.2, "bonded_neighbours_Å": {"O96": "Si74 1.58, Hf153 2.13", "H97": "N155 1.02", "Hf153": "N173 2.03, N182 2.04, N164 2.08, N155 2.36, O96 2.13", "N155": "H97 1.02, C154 1.47, C156 1.48, Hf153 2.36"}, "bader_charges_e": {"O96": -1.57, "H97": 0.41, "Hf153": 2.49, "N155": -1.13}, "gap_eV": {"r²SCAN+rVV10": 3.04, "HSE06-D3(BJ)": 3.86}, "dipole_e_Å": -0.14}, {"state": "the surface without what leaves", "energy_eV": -0.76, "lengths_Å": {"Hf153–O96": 2.01}, "height_of_its_Hf_above_the_undisturbed_layer's_highest_heavy_atom_Å": -0.5, "bonded_neighbours_Å": {"O96": "Si74 1.59, Hf153 2.01", "Hf153": "N164 2.00, N182 2.02, N173 2.04, O96 2.01"}, "bader_charges_e": {"O96": -1.54, "Hf153": 2.46}, "gap_eV": {"r²SCAN+rVV10": 3.52, "HSE06-D3(BJ)": 4.36}, "dipole_e_Å": 0.02}], "positions_Å": {"the reaction's top": "Si74 7.33 1.93 14.93; O96 7.17 2.82 16.20; H97 7.69 3.16 17.23; Hf153 7.27 2.17 19.77; C154 8.32 4.77 18.73; N155 8.32 3.36 18.31; C156 9.66 2.98 17.83; H157 8.98 4.92 19.59; H158 8.67 5.41 17.92; H159 7.31 5.10 18.98; H160 9.96 3.64 17.01; H161 9.62 1.97 17.44; H162 10.41 3.05 18.62; C163 7.48 2.93 22.85; N164 8.06 2.50 21.59; C165 9.50 2.28 21.69; H166 7.91 3.88 23.18; H167 6.40 3.05 22.74; H168 7.66 2.19 23.64; H169 9.92 1.97 20.73; H170 9.74 1.50 22.42; H171 10.03 3.20 22.00; C172 4.94 3.97 20.37; N173 5.32 2.69 19.81; C174 4.17 1.98 19.28; H175 5.82 4.52 20.73; H176 4.26 3.85 21.22; H177 4.43 4.60 19.63; H178 4.45 0.97 18.95; H179 3.38 1.87 20.03; H180 3.75 2.50 18.42; C181 6.83 -0.06 18.03; N182 7.46 0.23 19.31; C183 7.98 -0.94 19.96; H184 6.43 0.86 17.56; H185 7.54 -0.48 17.30; H186 5.99 -0.77 18.13; H187 8.45 -0.67 20.91; H188 7.19 -1.67 20.17; H189 8.74 -1.44 19.35"}}, {"sort": "an attack across the Si–O bond that anchors the inhibitor", "equation": "O–[C₄H₁₂NSi]* + Hf(NMe₂)₄ → O–Hf(NMe₂)₃* + [C₄H₁₂NSi]NMe₂"}], "rates": {"celsius": [150, 250, 350], "gas_pressure_Pa": 10, "log10_collisions_with_a_site_per_second": [4.1, 4.1, 4.0], "the_whole_molecule": {"vibrations": "estimated", "entropy_of_adsorption_J_per_mol_K_at_250_C_and_1_bar": -215, "desorption": {"log10_rate_constant_per_second": {"r²SCAN+rVV10": [11.8, "at once", "at once"], "rev-vdW-DF2": [12.9, "at once", "at once"], "optB88-vdW": [8.6, 10.6, 12.0], "HSE06-D3(BJ)": [11.4, 12.9, "at once"], "ωB97M-V": [10.3, 12.0, "at once"], "spread": [4.3, null, null]}}, "log10_share_of_sites_taken_if_it_did_not_react": {"r²SCAN+rVV10": [-7.7, -9.1, -10.1], "rev-vdW-DF2": [-8.8, -10.0, -10.8], "optB88-vdW": [-4.5, -6.5, -7.9], "HSE06-D3(BJ)": [-7.2, -8.8, -9.8], "ωB97M-V": [-6.2, -7.9, -9.1], "spread": [4.3, 3.5, 2.9]}}, "reactions": [{"equation": "O–H* + Hf(NMe₂)₄ → O–Hf(NMe₂)₃* + HNMe₂", "vibrations": "calculated and estimated", "over_its_transition_state_from_the_bound_molecule": {"log10_prefactor_per_second_at_250_C": 11.2, "arrhenius_activation_energy_eV_at_250_C": {"r²SCAN+rVV10": 0.44, "rev-vdW-DF2": 0.61, "optB88-vdW": 0.53, "HSE06-D3(BJ)": 0.63, "ωB97M-V": 0.44}, "log10_rate_constant_per_second": {"r²SCAN+rVV10": [6.1, 7.0, 7.7], "rev-vdW-DF2": [4.0, 5.4, 6.3], "optB88-vdW": [4.9, 6.1, 6.9], "HSE06-D3(BJ)": [3.8, 5.2, 6.2], "ωB97M-V": [6.1, 7.1, 7.7], "spread": [2.3, 1.9, 1.5]}}, "log10_reverse_rate_constant_per_second": {"r²SCAN+rVV10": [4.5, 6.7, 8.2], "rev-vdW-DF2": [6.4, 8.2, 9.4], "optB88-vdW": [5.3, 7.3, 8.7], "HSE06-D3(BJ)": [5.1, 7.2, 8.6], "ωB97M-V": [1.9, 4.6, 6.4], "spread": [4.5, 3.6, 3.0]}, "desorption_of_its_by_product": "at once", "log10_chance_that_a_colliding_molecule_reacts_before_it_leaves": {"r²SCAN+rVV10": [-5.8, -6.2, -6.4], "rev-vdW-DF2": [-8.9, -8.7, -8.5], "optB88-vdW": [-3.7, -4.5, -5.0], "HSE06-D3(BJ)": [-7.5, -7.6, -7.6], "ωB97M-V": [-4.3, -5.0, -5.4], "spread": [5.2, 4.2, 3.5]}, "log10_rate_per_site_per_second_if_it_were_the_only_reaction": {"r²SCAN+rVV10": [-1.6, -2.1, -2.4], "rev-vdW-DF2": [-4.7, -4.6, -4.5], "optB88-vdW": [0.4, -0.4, -1.0], "HSE06-D3(BJ)": [-3.4, -3.5, -3.6], "ωB97M-V": [-0.1, -0.9, -1.4], "spread": [5.1, 4.2, 3.5]}}, {"equation": "O–[C₄H₁₂NSi]* + Hf(NMe₂)₄ → O–Hf(NMe₂)₃* + [C₄H₁₂NSi]NMe₂, where the inhibitor's group is in square brackets", "vibrations": "estimated", "over_its_transition_state_from_the_bound_molecule": {"log10_prefactor_per_second_at_250_C": 8.3, "log10_rate_constant_per_second": {"r²SCAN+rVV10": [-14.3, -10.0, -7.0], "rev-vdW-DF2": [-17.4, -12.5, -9.1], "optB88-vdW": [-15.6, -11.0, -7.9], "HSE06-D3(BJ)": [-18.0, -13.0, -9.5], "ωB97M-V": [-12.2, -8.3, -5.6], "spread": [5.8, 4.7, 3.9]}}, "log10_rate_per_site_per_second_if_it_were_the_only_reaction": {"r²SCAN+rVV10": [-22.0, -19.1, -17.1], "rev-vdW-DF2": [-26.1, -22.5, -20.0], "optB88-vdW": [-20.0, -17.5, -15.8], "HSE06-D3(BJ)": [-25.2, -21.7, -19.3], "ωB97M-V": [-18.4, -16.2, -14.7], "spread": [7.7, 6.3, 5.3]}}]}}, "on_the_layer_with_one_molecule_missing": {"the_layer_alone": {"room_above_the_roomiest_site_Å": 5.0, "gap_eV": {"r²SCAN+rVV10": 3.87, "HSE06-D3(BJ)": 4.79}, "band_edges_from_the_vacuum_eV": {"r²SCAN+rVV10": {"highest_filled": -5.25, "lowest_empty": -1.38}, "HSE06-D3(BJ)": {"highest_filled": -5.95, "lowest_empty": -1.16}}, "dipole_e_Å": -0.1}, "binding": {"value": {"quantity": "adsorption energy of the whole precursor, which is negative where it binds", "eV": {"r²SCAN+rVV10": -0.76, "HSE06-D3(BJ)": -0.91, "optB88-vdW": -1.13, "rev-vdW-DF2": -0.68, "ωB97M-V": -0.88, "r²SCAN+rVV10 in VASP": -0.78}, "agreement": "The slab's 5 methods with dispersion agree on the sign, and span 0.45 eV, or 59% of r²SCAN+rVV10's value."}, "held_by": "no bond or hydrogen bond, going by distances", "shortest_distances_Å": {"its H to the face's O": 2.4}, "height_of_its_Hf_above_the_undisturbed_layer's_highest_heavy_atom_Å": 0.4, "bader_charge_of_the_bound_molecule_e": 0.02, "notes_on_the_results": {"doubts": ["The search met a form of the layer that lies 0.30 eV below the one that it was given, and its energies count from that."]}}, "reactions": [{"sort": "exchange of its NMe₂ with the face's O–H", "equation": "O–H* + Hf(NMe₂)₄ → O–Hf(NMe₂)₃* + HNMe₂"}, {"sort": "an attack across the Si–O bond that anchors the inhibitor", "equation": "O–[C₄H₁₂NSi]* + Hf(NMe₂)₄ → O–Hf(NMe₂)₃* + [C₄H₁₂NSi]NMe₂", "outcome": "DFT converged a saddle, which in the learned potential leads from the whole precursor to the products. On the way in between the inhibitors, the potential found no hump that lay above both its own top of the reaction and a level 1.1 eV under the gas.", "values": [{"quantity": "energy of the saddle, from the layer and the gas apart", "eV": {"r²SCAN+rVV10": 0.68, "HSE06-D3(BJ)": 0.83, "optB88-vdW": 0.47, "rev-vdW-DF2": 0.93, "ωB97M-V": 0.51, "r²SCAN+rVV10 in VASP": 0.66}, "agreement": "The slab's 5 methods with dispersion agree on the sign, and span 0.46 eV, or 68% of r²SCAN+rVV10's value."}, {"quantity": "barrier, from the bound precursor to the saddle", "eV": {"r²SCAN+rVV10": 1.44, "HSE06-D3(BJ)": 1.74, "optB88-vdW": 1.59, "rev-vdW-DF2": 1.6, "ωB97M-V": 1.39, "r²SCAN+rVV10 in VASP": 1.44}, "agreement": "The slab's 5 methods with dispersion span 0.35 eV, or 24% of r²SCAN+rVV10's value."}, {"quantity": "reaction energy with all the products on the surface, from the layer and the gas apart", "eV": {"r²SCAN+rVV10": -0.87, "HSE06-D3(BJ)": -0.81, "optB88-vdW": -1.12, "rev-vdW-DF2": -0.62, "ωB97M-V": -1.14, "r²SCAN+rVV10 in VASP": -0.91}, "agreement": "The slab's 5 methods with dispersion agree on the sign, and span 0.52 eV, or 60% of r²SCAN+rVV10's value."}, {"quantity": "reaction energy with its last product in the gas, from the layer and the gas apart", "eV": {"r²SCAN+rVV10": -0.36, "HSE06-D3(BJ)": -0.42, "optB88-vdW": -0.42, "rev-vdW-DF2": -0.29, "ωB97M-V": -0.45, "r²SCAN+rVV10 in VASP": -0.37}, "agreement": "The slab's 5 methods with dispersion agree on the sign, and span 0.16 eV, or 44% of r²SCAN+rVV10's value."}], "states": [{"state": "the reaction's top", "energy_eV": 0.68, "lengths_Å": {"Si118–N138": 2.23, "Hf136–O99": 2.98, "Si118–O99": 1.76, "Hf136–N138": 2.22}, "height_of_its_Hf_above_the_undisturbed_layer's_highest_heavy_atom_Å": -0.7, "bonded_neighbours_Å": {"O99": "Si79 1.60, Si118 1.76", "Si118": "O99 1.76, N128 1.77, N138 2.23, C119 1.90, C123 1.91", "Hf136": "N147 2.03, N156 2.03, N165 2.04, N138 2.22, C137 2.69, C148 2.82", "N138": "C139 1.47, C137 1.47, Hf136 2.22, Si118 2.23"}, "bader_charges_e": {"O99": -1.68, "Si118": 3.06, "Hf136": 2.42, "N138": -1.27}, "gap_eV": {"r²SCAN+rVV10": 3.06, "HSE06-D3(BJ)": 3.88}, "dipole_e_Å": -0.15}, {"state": "the products on the surface", "energy_eV": -0.87, "lengths_Å": {"Si118–N138": 1.8, "Hf136–O99": 2.05, "Si118–O99": 3.33, "Hf136–N138": 2.64}, "height_of_its_Hf_above_the_undisturbed_layer's_highest_heavy_atom_Å": -0.8, "bonded_neighbours_Å": {"O99": "Si79 1.59, Hf136 2.05", "Si118": "N128 1.74, N138 1.80, C119 1.85, C123 1.87", "Hf136": "N147 2.04, N156 2.06, N165 2.07, N138 2.64, O99 2.05", "N138": "C139 1.48, C137 1.48, Si118 1.80, Hf136 2.64"}, "bader_charges_e": {"O99": -1.55, "Si118": 3.05, "Hf136": 2.49, "N138": -1.47}, "gap_eV": {"r²SCAN+rVV10": 3.0, "HSE06-D3(BJ)": 3.81}, "dipole_e_Å": 0.05}, {"state": "the surface without what leaves", "energy_eV": -0.36, "lengths_Å": {"Hf136–O99": 1.96}, "height_of_its_Hf_above_the_undisturbed_layer's_highest_heavy_atom_Å": -1.5, "bonded_neighbours_Å": {"O99": "Si79 1.60, Hf136 1.96", "Hf136": "O99 1.96, N156 2.01, N147 2.01, N165 2.09"}, "bader_charges_e": {"O99": -1.53, "Hf136": 2.47}, "gap_eV": {"r²SCAN+rVV10": 3.71, "HSE06-D3(BJ)": 4.56}, "dipole_e_Å": -0.05}], "notes_on_the_results": {"doubts": ["The search met a form of the layer that lies 0.30 eV below the one that it was given, and its energies count from that."]}}], "rates": {"celsius": [150, 250, 350], "gas_pressure_Pa": 10, "log10_collisions_with_a_site_per_second": [4.1, 4.1, 4.0], "the_whole_molecule": {"vibrations": "estimated", "entropy_of_adsorption_J_per_mol_K_at_250_C_and_1_bar": -215, "desorption": {"log10_prefactor_per_second_at_250_C": 19.1, "arrhenius_activation_energy_eV_at_250_C": {"r²SCAN+rVV10": 0.65, "optB88-vdW": 1.01, "HSE06-D3(BJ)": 0.8, "ωB97M-V": 0.77}, "log10_rate_constant_per_second": {"r²SCAN+rVV10": [11.4, 12.9, "at once"], "rev-vdW-DF2": [12.4, "at once", "at once"], "optB88-vdW": [7.0, 9.3, 10.9], "HSE06-D3(BJ)": [9.6, 11.4, 12.6], "ωB97M-V": [9.9, 11.7, 12.9], "spread": [5.4, null, null]}}, "log10_share_of_sites_taken_if_it_did_not_react": {"r²SCAN+rVV10": [-7.2, -8.8, -9.8], "rev-vdW-DF2": [-8.2, -9.6, -10.5], "optB88-vdW": [-2.9, -5.3, -6.8], "HSE06-D3(BJ)": [-5.5, -7.3, -8.6], "ωB97M-V": [-5.8, -7.6, -8.8], "spread": [5.3, 4.3, 3.7]}}, "reactions": [{"equation": "O–H* + Hf(NMe₂)₄ → O–Hf(NMe₂)₃* + HNMe₂"}, {"equation": "O–[C₄H₁₂NSi]* + Hf(NMe₂)₄ → O–Hf(NMe₂)₃* + [C₄H₁₂NSi]NMe₂, where the inhibitor's group is in square brackets", "vibrations": "estimated", "over_its_transition_state_from_the_bound_molecule": {"log10_prefactor_per_second_at_250_C": 9.4, "log10_rate_constant_per_second": {"r²SCAN+rVV10": [-8.2, -4.9, -2.6], "rev-vdW-DF2": [-10.2, -6.4, -3.9], "optB88-vdW": [-10.1, -6.4, -3.8], "HSE06-D3(BJ)": [-11.8, -7.8, -5.0], "ωB97M-V": [-7.6, -4.4, -2.2], "spread": [4.2, 3.4, 2.8]}}, "log10_rate_per_site_per_second_if_it_were_the_only_reaction": {"r²SCAN+rVV10": [-15.5, -13.6, -12.4], "rev-vdW-DF2": [-18.4, -16.0, -14.4], "optB88-vdW": [-12.9, -11.6, -10.7], "HSE06-D3(BJ)": [-17.3, -15.1, -13.6], "ωB97M-V": [-13.4, -12.0, -11.0], "spread": [5.5, 4.4, 3.7]}}]}}, "run_times": ["annealing of the layer with the learned potential PET-MAD and D3(BJ), 2 runs (135 to 152 atoms): 984 to 1,276 s each on 16 vCPUs (AMD EPYC).", "search for the precursor's poses on the layer with the learned potential PET-MAD and D3(BJ), 2 runs (172 to 189 atoms): 978 to 1,055 s each on 16 vCPUs (AMD EPYC).", "search for the precursor's reaction in the layer with the learned potential PET-MAD and D3(BJ), 4 runs (172 to 189 atoms): 3,012 to 5,672 s each on 16 vCPUs (AMD EPYC, Intel Xeon).", "r²SCAN+rVV10 relaxation of a molecule in our DFT code, with the learned potential PET-MAD choosing the steps (37 atoms): 101 s on 16 vCPUs (AMD EPYC).", "r²SCAN+rVV10 single point of a molecule in our DFT code, with a search for lower electronic states (37 atoms): 54 s on 16 vCPUs (AMD EPYC).", "r²SCAN+rVV10 relaxation in our DFT code, with the learned potential PET-MAD choosing the steps, 23 runs (135 to 189 atoms): 20 to 148 s each on 16 vCPUs (AMD EPYC, Intel Xeon).", "anneals by molecular dynamics, and relaxations with a learned potential, and not DFT, 6 runs (172 to 189 atoms): 145 to 178 s each on one shared H100.", "r²SCAN+rVV10 single point in our DFT code, with a search for lower electronic states, 16 runs (135 to 189 atoms): 91 to 172 s each on 16 vCPUs (AMD EPYC, Intel Xeon).", "r²SCAN+rVV10 search for a saddle in our DFT code, with the learned potential PET-MAD choosing the steps, 8 runs (172 to 189 atoms): 130 to 515 s each on 16 vCPUs (AMD EPYC, Intel Xeon).", "r²SCAN+rVV10 relaxation of a molecule in our DFT code, with the learned potential PET-MAD choosing the steps, 3 runs (10 to 27 atoms): 20 to 81 s each on 8 vCPUs (AMD EPYC, Intel Xeon).", "r²SCAN+rVV10 single point of a molecule in our DFT code, with a search for lower electronic states, 3 runs (10 to 27 atoms): 21 to 63 s each on 8 vCPUs (AMD EPYC, Intel Xeon).", "rev-vdW-DF2 single point in our DFT code, with a search for lower electronic states, 2 runs (135 to 152 atoms): 54 to 57 s each on 16 vCPUs (AMD EPYC).", "optB88-vdW single point in our DFT code, with a search for lower electronic states, 2 runs (135 to 152 atoms): 48 to 66 s each on 16 vCPUs (AMD EPYC).", "HSE06-D3(BJ) single point in our DFT code, with a search for lower electronic states (152 atoms): 14 s on one H200.", "ωB97M-V single point in our DFT code, with a search for lower electronic states, 2 runs (135 to 152 atoms): 31 to 32 s each on one H100.", "rev-vdW-DF2 single point of a molecule in our DFT code, with a search for lower electronic states (37 atoms): 31 s on 16 vCPUs (AMD EPYC).", "optB88-vdW single point of a molecule in our DFT code, with a search for lower electronic states (37 atoms): 23 s on 16 vCPUs (AMD EPYC).", "HSE06-D3(BJ) single point of a molecule in our DFT code, with a search for lower electronic states (37 atoms): 22 s on one H200.", "ωB97M-V single point of a molecule in our DFT code, with a search for lower electronic states, 2 runs (27 to 37 atoms): 17 to 55 s each on one H200.", "rev-vdW-DF2 single point of a molecule in our DFT code, with a search for lower electronic states, 3 runs (10 to 27 atoms): 14 to 52 s each on 8 vCPUs (AMD EPYC).", "optB88-vdW single point of a molecule in our DFT code, with a search for lower electronic states, 3 runs (10 to 27 atoms): 15 to 55 s each on 8 vCPUs (AMD EPYC).", "HSE06-D3(BJ) single point of a molecule in our DFT code, with a search for lower electronic states (10 atoms): 18 s on 8 vCPUs (AMD EPYC).", "ωB97M-V single point of a molecule in our DFT code, with a search for lower electronic states (10 atoms): 42 s on 8 vCPUs (AMD EPYC).", "HSE06-D3(BJ) single point of a molecule in our DFT code, with a search for lower electronic states (27 atoms): 13 s on one H100.", "rev-vdW-DF2 single points on 7 structures in our DFT code, with a search for lower electronic states, 2 runs (172 to 189 atoms): 388 to 729 s each on 16 vCPUs (AMD EPYC).", "optB88-vdW single points on 7 structures in our DFT code, with a search for lower electronic states, 2 runs (172 to 189 atoms): 430 to 618 s each on 16 vCPUs (AMD EPYC).", "HSE06-D3(BJ) single points on 7 structures in our DFT code, with a search for lower electronic states (189 atoms): 110 s on one H100.", "ωB97M-V single points on 7 structures in our DFT code, with a search for lower electronic states, 2 runs (172 to 189 atoms): 209 to 272 s each on one H200.", "r²SCAN+rVV10 force constants by finite differences in our DFT code, 5 runs (37 to 189 atoms): 108 to 1,843 s each on 16 vCPUs (AMD EPYC, Intel Xeon).", "HSE06-D3(BJ) single point in our DFT code, with a search for lower electronic states (135 atoms): 24 s on one H100.", "HSE06-D3(BJ) single point of a molecule in our DFT code, with a search for lower electronic states (27 atoms): 44 s on 16 vCPUs (AMD EPYC).", "ωB97M-V single point of a molecule in our DFT code, with a search for lower electronic states (27 atoms): 78 s on 16 vCPUs (AMD EPYC).", "HSE06-D3(BJ) single points on 7 structures in our DFT code, with a search for lower electronic states (172 atoms): 1,909 s on 16 vCPUs (AMD EPYC).", "a run of our DFT code that needed more memory (162 atoms): 3,392 s on 16 vCPUs (Intel Xeon)."]}